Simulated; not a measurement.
{"formula": "SrNi2Al5", "space_group": "Immm", "property": "relaxed structure and formation energy", "method": {"name": "r²SCAN", "program": "dft", "known_error": "On alloys and other crystals with few anions or none in our tests, it missed measured formation enthalpies by 0.05 eV per atom and volumes by 1.5% on average. Its competing phases and elements may have used one too. Put on one zero, their energies agreed within 0.13 meV per atom in nine of ten, but about one magnetic run in fifty ended in another state."}, "notes": ["A learned potential took the relaxation's first steps, and DFT finished it. No distortion of lower symmetry was looked for, except any that an order of spins or orbitals brings, so the crystal may be unstable against one.", "The hull is built from a list of measured and predicted phases of these elements, in the same method. Most of those were relaxed by a learned potential and then loosely by DFT, which in a few left the potential's cell as it was.", "In our tests the cohesive energies of 22 transition metals missed by 0.4 eV per atom on average, and a compound carries its elements' errors in proportion.", "The states at the Fermi level are averaged over about 0.1 eV.", "A label such as Al1 counts that element's sites, in the structure's order.", "The formation energy is relative to fcc Sr (ferromagnetic in r²SCAN, unlike the real metal; the moments lower that metal by about 8 meV per Sr atom), ferromagnetic fcc Ni and fcc Al.", "Our list of phases has no other structure of this formula, so none was compared."], "structure": {"cell": {"a": 4.002, "b": 7.067, "c": 9.82}, "sites": [["Sr", "2a", 0, 0, 0], ["Ni", "4j", 0.5, 0, 0.2686], ["Al", "2d", 0.5, 0, 0.5], ["Al", "8l", 0, 0.1884, 0.3356]], "relaxed_in": "r²SCAN", "before_relaxation": {"source": "a calculated one, made by putting other elements into a structure from the Materials Project or the Crystallography Open Database and relaxing it with the learned potential PET-OMat", "space_group": "Immm", "cell": {"a": 4.024, "b": 7.131, "c": 9.802}, "sites": [["Sr", "2a", 0, 0, 0], ["Ni", "4j", 0.5, 0, 0.266], ["Al", "2d", 0.5, 0, 0.5], ["Al", "8l", 0, 0.1883, 0.338]]}}, "values": {"formation_energy_eV_per_atom": -0.51, "energy_above_hull_meV_per_atom": 2, "cohesive_energy_eV_per_atom": 4.14, "band_gap_eV": 0.0, "states_at_fermi_level_per_eV_per_atom": 0.31, "unenhanced_sommerfeld_coefficient_mJ_per_K2_per_mol_of_atoms": 0.74, "density_g_per_cm3": 4.06, "volume_Å3_per_atom": 17.36, "magnetic_order": "none", "dimensions_of_bonding": 3, "is_polar": false, "nearest_neighbours_Å": {"Ni–Al": 2.27, "Sr–Ni": 3.31}, "neighbours": {"Sr": "4 Ni at 3.31 Å, 14 Al (8 at 3.39, 2 at 3.53 and 4 at 3.55 Å) and 2 Sr at 4.00 Å", "Ni": "7 Al (1 at 2.27, 2 at 2.43 and 4 at 2.49 Å) and 2 Sr at 3.31 Å", "Al1": "2 Ni at 2.27 Å (180° apart), 8 Al at 2.90 Å and 2 Sr at 3.53 Å", "Al2": "3 Ni (1 at 2.43 and 2 at 2.49 Å), 6 Al at 2.66 to 3.23 Å and 3 Sr (2 at 3.39 and 1 at 3.55 Å)"}, "lowest_mixture_of_other_formulas": [{"formula": "Ni2Al3", "space_group": "P-3m1", "share_of_atoms": 0.625, "formation_energy_eV_per_atom": -0.64, "structure_is_from": "the Materials Project"}, {"formula": "SrAl2", "space_group": "Imma", "share_of_atoms": 0.375, "formation_energy_eV_per_atom": -0.3, "structure_is_from": "the Materials Project"}], "energy_above_that_mixture_meV_per_atom": 2}, "notes_on_the_results": {"notes": ["The relaxed crystal is itself among the listed phases, one from OQMD.", "No lower state came from starting with parallel spins."]}, "run_times": {"relaxation_and_ground_state": ["The learned potential PET-OMat, first guess at the structure, which DFT may not use (8 atoms): 12 s on 4 vCPUs (AMD EPYC).", "r²SCAN single point, 5 runs (8 atoms): from 4 s (288 k-points, light settings) to 18 s (640 k-points) on 4 vCPUs, summing to 60 s.", "r²SCAN relaxation (8 atoms, 288 k-points, 5 steps): 9 s on 4 vCPUs (AMD EPYC).", "r²SCAN single point with band energies (8 atoms, 320 k-points, bands at 244 k-points): 20 s on 4 vCPUs (Intel Xeon Platinum 8488C).", "Together these used 6.7 vCPU-minutes."]}}